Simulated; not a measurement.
{"formula": "Ti8Sn2Sb", "space_group": "C2/m", "property": "Mössbauer parameters", "of": {"nucleus": "121Sb"}, "method": {"name": "r²SCAN", "program": "dft", "known_error": "In our tests its isomer shifts missed 16 measured ones by 0.5 mm/s on average, and its quadrupole couplings missed 83 measured ones of various elements, three of them Sb's, by 10% in the median."}, "notes": ["The parameters are for atoms at rest. Velocities are for the γ ray of 37.13 keV. The coupling is eQVzz, for the ground level's tabulated quadrupole moment Q of −543 mb (Stone, IAEA, INDC(NDS)-0833, 2021).", "The hyperfine field rests on the calculated magnetic order, leaves out its orbital and dipolar parts, and isn't given as a value. At Sb in Pd₂MnSb it was 15% too large (Phys. Rev. C 13, OSTI 7362589).", "The isomer shift is against InSb, from the density at the nucleus by a straight line that is fitted to the measured shifts of 16 sites. In our tests that line put InSb itself at +0.47 mm/s, and not at zero. How well it ranks similar crystals hasn't been tested.", "Spin–orbit coupling is left out, which can move the gradients at and beside Sn and Sb. In our tests it moved some heavy elements' by next to nothing, and Bi's in Bi₂Se₃ by over half.", "The gradients are those of the magnetic state, whose order, uneven filling of the orbitals or slight distortion can give a site a gradient or an asymmetry that the structure's symmetry forbids.", "The remaining notes are on the crystal's structure and ground state.", "r²SCAN can give a metal moments that are too large, or that the real one lacks, and can choose the wrong order."], "structure": {"cell": {"a": 16.027, "b": 4.758, "c": 5.295, "beta": 94.31}, "sites": [["Ti", "4i", 0.0888, 0, 0.5352], ["Ti", "4i", 0.1731, 0, 0.1029], ["Ti", "4i", 0.2664, 0, 0.6664], ["Ti", "4i", 0.4542, 0, 0.7289], ["Sn", "4i", 0.3507, 0, 0.2088], ["Sb", "2a", 0, 0, 0]], "relaxed_in": "r²SCAN", "starting_structure": "a calculated one from the Alexandria database"}, "values": {"sites": {"Sb": {"isomer_shift_mm_per_s": 2.1, "quadrupole_coupling_mm_per_s": -2.94, "Vzz_1e21_V_per_m2": 6.71, "asymmetry": 0.76, "Vzz_axis": "along c", "contact_hyperfine_field_T": null}}}, "ground_state": {"method": "r²SCAN", "program": "dft", "energy_above_hull_meV_per_atom": 47, "magnetic_order": "antiferromagnetic"}, "notes_on_the_results": {"notes": ["At Sb the calculation gives a contact hyperfine field of zero.", "By Löwdin's projections, Sb's valence shell holds 1.53 s and 3.86 p electrons, of which the p orbital along the axis of Vzz holds 1.28 electrons, and the two across it 1.29 each on average. These counts move charge from anions to cations, so they compare only between sites with like neighbours, and to about 0.03 electron. In our tests an imbalance of under 0.2 electron followed the gradient poorly. In a few test crystals an s electron was worth about −19 mm/s of shift, and a p electron +1."]}, "run_times": {"this_property": ["r²SCAN single point with electric field gradients, 2 runs (11 atoms, spin-polarised): 90 s (450 k-points) and 2.6 min (972 k-points) on 16 vCPUs (AMD EPYC).", "r²SCAN single point (11 atoms, 450 k-points, spin-polarised): 80 s on 16 vCPUs (AMD EPYC).", "Together these used 87 vCPU-minutes."]}}